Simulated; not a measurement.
{"formula": "BaAu2As2", "space_group": "P2_1/m", "property": "plasma frequency and Fermi velocity", "method": {"name": "r²SCAN", "program": "The DFT code and BoltzTraP2 26.3.1", "known_error": "In our tests on 28 metals, its plasma frequencies missed the measured ones by 13% in the median and were mostly too high, most of all in the magnets Fe and FeSn, at 1.7 and 2.6 times the measured."}, "notes": ["BoltzTraP2 interpolated the bands from 1806 irreducible k-points. The sums over the Fermi surface are at 300 K, without spin–orbit coupling. The plasma frequency is Drude's, unscreened. All electrons are taken to have one mean free path λ, which isn't calculated. Correlations that make electrons heavier are left out."], "caution": "The crystal's structure or ground state is in some doubt; see the notes after the results.", "structure": {"cell": {"a": 4.796, "b": 4.685, "c": 10.332, "beta": 90.24}, "sites": [["Ba", "2e", 0.2463, 0.25, 0.249], ["Au", "2e", 0.2509, 0.25, 0.8821], ["Au", "2e", 0.7002, 0.25, 0.4936], ["As", "2e", 0.2066, 0.25, 0.6282], ["As", "2e", 0.7484, 0.25, 0.9991]], "relaxed_in": "r²SCAN", "starting_structure": "a calculated one, made by putting other elements into a structure from the Materials Project or the Crystallography Open Database and relaxing it with the learned potential PET-OMat"}, "values": {"plasma_frequency_eV": 3.67, "rms_fermi_velocity_1e5_m_per_s": 5.54, "resistivity_times_mean_free_path_1e-16_ohm_m2": 22.0, "lowest_plasma_frequency_eV": 2.17, "highest_plasma_frequency_eV": 4.36, "resistivity_times_mean_free_path_along_best_axis_1e-16_ohm_m2": 16.2, "resistivity_times_mean_free_path_along_worst_axis_1e-16_ohm_m2": 48.0}, "ground_state": {"method": "r²SCAN", "program": "dft", "energy_above_hull_meV_per_atom": 55, "magnetic_order": "none"}, "notes_on_the_results": {"notes": ["The plasma frequency is 4.36 eV along b, 4.08 along a and 2.17 along c, with a root mean square of 3.67. On their own k-mesh, these sums have 0.39 states per eV and atom at the Fermi level.", "The resistivity times λ is 16.2 × 10⁻¹⁶ Ω m² along b, 18.6 along a and 48.0 along c, with a harmonic mean of 22.0.", "The remaining notes are on the crystal's structure and ground state.", "Learned potentials relaxed some other structures of this formula and put them higher, and DFT didn't calculate them, so one may still be lower."]}, "run_times": {"this_property": ["r²SCAN single point with band energies, 8 runs (10 atoms, 196 k-points): from 12 s (bands at 88 k-points) to 34 s (bands at 903 k-points) on 16 vCPUs (AMD EPYC), summing to 3.4 min.", "BoltzTraP2, band interpolation and Boltzmann transport, 4 runs (10 atoms): from 3 s (5 bands, 88 irreducible k-points) to 15 s (6 bands, 1,806 irreducible k-points) on 4 vCPUs (Intel Xeon), summing to 26 s.", "Together these used 56 vCPU-minutes."]}}